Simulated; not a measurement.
{"formula": "Ce4UO10", "space_group": "I4/m", "property": "magnetic ground state among collinear orders", "method": {"name": "r²SCAN+U (U = 1 eV on Ce and 1 eV on uranium)", "program": "dft", "known_error": "On oxides and halides of Ce and uranium we have tested it on only two measured magnets, which are too few to give its error."}, "notes": ["The moments are spins alone, and a site's is that within a sphere whose radius is about 0.4 of its atom's shortest bond.", "A label such as O2 counts that element's sites, in the structure's order.", "The values with spin–orbit coupling rest on a further run, with no atom moved and the spins started along c. All the others leave it out. A small change in an actinide's spin doesn't show that the coupling matters little.", "The polarisation is averaged over about 0.1 eV.", "The moments on uranium are the spins alone, without the orbital moment, which opposes the spin and is usually as large or larger. The real moments on uranium, and their order, may be quite different, or they may vanish.", "The moment on Ce is the spin alone, without the orbital moment, which opposes the spin and is usually larger."], "caution": "Some of these results are doubtful; see the notes after them.", "structure": {"cell": {"a": 8.626, "c": 5.445}, "sites": [["Ce", "8h", 0.1989, 0.4005, 0], ["U", "2a", 0, 0, 0], ["O", "4d", 0, 0.5, 0.25], ["O", "16i", 0.0983, 0.1937, 0.2423]], "relaxed_in": "r²SCAN+U (U = 1 eV on Ce and 1 eV on uranium)", "starting_structure": "a calculated one from the Alexandria database"}, "values": {"magnetic_order": "ferromagnetic", "kind_of_order_is_decided_in_this_method": true, "net_moment_μB_per_formula_unit": 2.0, "magnetisation_T": 0.12, "site_moments_μB": {"Ce": [0.44, 0.1], "U": 0.89, "O2": [-0.01, -0.04]}, "spin_polarisation_at_fermi_level_percent": 100, "whole_band_gap_of_the_insulating_spin_eV": 2.61, "with_spin_orbit": {"sizes_of_spin_moments_μB": {"Ce": {"from": 0.1, "to": 0.41}, "U": 0.78}, "net_spin_moment_μB_per_formula_unit": 1.83}, "without_it_on_the_same_k_points": {"sizes_of_spin_moments_μB": {"Ce": {"from": 0.1, "to": 0.44}, "U": 0.89}, "net_spin_moment_μB_per_formula_unit": 2.0}, "list_of_orders": [{"order": "parallel spins", "energy_meV_per_magnetic_atom": 0}, {"order": "spins opposed in all of the U–U pairs at 5.45 Å, half at 6.61 Å, none of the Ce–Ce pairs at 3.86 Å and all of the Ce–U pairs at 3.81 Å", "energy_meV_per_magnetic_atom": 7.3}, {"order": "spins opposed in none of the U–U pairs at 5.45 Å, all at 6.61 Å, none of the Ce–Ce pairs at 3.86 Å and all of the Ce–U pairs at 3.81 Å", "energy_meV_per_magnetic_atom": 8.0}]}, "ground_state": {"method": "r²SCAN+U", "program": "dft", "energy_above_hull_meV_per_atom": 7}, "notes_on_the_results": {"notes": ["By their coarse meshes of k-points, the list's energies can be several meV off.", "This is the lowest state found from 15 collinear starts. The list's distances and energies, per U, are from rougher runs with fewer k-points, on the structure relaxed from parallel spins. With the two compared states relaxed and with the full k-points, the best other state (spins opposed in all of the U–U pairs at 5.45 Å, half at 6.61 Å, all of Ce–Ce at 3.86 Å and all of Ce–U at 3.81 Å) lies 4.9 meV per U higher. The list leaves out further states, from +8.3 up.", "An order of the f orbitals strains the crystal by up to 1.6% and shifts atoms by up to 0.06 Å, which is averaged out in the structure that is given. Before that averaging, U has 8 O (4 at 2.22 and 4 at 2.36 Å).", "The electrons with a U may settle in several states, and this is the lowest that a search found in this cell. The orbitals with a U have less symmetry than the starting structure, and the atoms were free to follow. An order of f orbitals can distort a crystal far more here than it really does. A run that starts from free atoms' orbitals, with high parallel spins, ends instead in another metallic state. That lies 5 meV per atom above the lowest state that a search of the orbitals finds, with both on a starting guess that a learned potential had relaxed and DFT hadn't.", "The ground state's Fermi level lies about 0.1 eV above a gap of about 0.8 eV, with 1 electron between them for every 15 atoms. It is a half-metal, with its gap in the minority spin.", "The crystal comes out as a metal with its U, which suits insulators: a U favours moments, and an order of charges or orbitals that would open a gap can be missed."]}}